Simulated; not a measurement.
{"formula": "YbCu4In", "space_group": "F-43m", "property": "optical response and colour of a metal", "method": {"name": "r²SCAN", "program": "dft", "known_error": "In our tests on 21 metals, its reflectance near 633 nm missed the measured one by 4 percentage points in the median, but by 19 to 28 in copper, TiN and AuAl₂, and in an earlier test by 38 in VN."}, "notes": ["The spectrum is that of independent particles, without local fields or spin–orbit coupling. The free electrons' damping isn't calculated, but taken as 0.1 eV. The transitions between bands are smeared by 0.1 eV, and their lifetimes, which would smooth peaks and dips, are left out.", "A reflectance is a flat surface's at normal incidence, and the colour is that of its mirror reflection in daylight. They and ε are means over polarisations. The film is free-standing and has that mean ε, and the sunlight is AM1.5G. The sphere is far smaller than the wavelength, and a value for a range is a mean over photon energy. The dip is the lowest clear local minimum from 390 to 750 nm, and its place is only rough.", "r²SCAN puts the filled d bands of Cu too high, so any transitions from them begin too low, in a true metal by some tenths of an eV. Correlation, which makes the electrons of a narrow f band heavier, is left out, so the real plasma energies are probably lower. r²SCAN misplaces the f levels of Yb, so the transitions from or to them are unreliable.", "The lowest plasmon is taken as the first energy at which ε₁ rises through zero with an ε₂ under 2, or under 5 if that zero is sharp. The strongest peak of energy loss can lie far higher. Over 8 eV ε₁ often grazes zero, so the plasmon can be many eV wide, and another zero could have counted. Its energy hasn't been tested against measurement.", "The remaining notes are on the crystal's structure and ground state.", "r²SCAN binds trivalent Yb too weakly, by about 0.6 eV for each Yb atom beyond its usual error, and divalent YbCl₂ by 0.4, in our tests against measurement. It also puts Yb's filled 4f levels too high, which narrows the gap of a compound of divalent Yb or closes it."], "caution": "The crystal's structure or ground state is in some doubt; see the notes after the results.", "structure": {"cell": {"a": 7.155}, "sites": [["Yb", "4a", 0, 0, 0], ["Cu", "16e", 0.6245, 0.6245, 0.6245], ["In", "4c", 0.25, 0.25, 0.25]], "relaxed_in": "r²SCAN", "starting_structure": "a measured one from the Crystallography Open Database"}, "values": {"unscreened_plasma_energy_of_free_electrons_eV": 4.06, "lowest_plasmon_eV": 9.94, "interband_onset_eV": null, "reflectance_percent": {"450 nm": 58, "550 nm": 69, "633 nm": 59, "650 nm": 56}, "permittivity_at_633_nm": {"ε1": 12, "ε2": 36}, "dip_in_reflectance": {"wavelength_nm": 700, "reflectance_percent": 52}, "interband_ε2": {"0.5 eV": 57, "0.75 eV": 41, "1 eV": 22, "1.25 eV": 23, "1.5 eV": 24, "2 eV": 40, "3 eV": 12, "5 eV": 4.7}, "colour_CIELAB": {"L*": 85, "a*": -7, "b*": 7, "C*": 10}, "sunlight_absorbed_by_an_opaque_piece_percent": 40, "daylight_through_a_10_nm_film_percent": 14, "absorption_of_a_small_sphere_in_water_um2_per_um3": {"400 to 700 nm": 14, "700 to 1350 nm": 5.4}, "mean_interband_ε2_from_800_to_2500_nm": 31}, "ground_state": {"method": "r²SCAN", "program": "dft", "energy_above_hull_meV_per_atom": 0, "magnetic_order": "none"}, "notes_on_the_results": {"notes": ["The mean ε₁ first rises through zero at 1.12 eV, but with an ε₂ of 22 that is too damped to count as a plasmon. The lowest zero that is sharp, or has little loss, is the plasmon at 9.94 eV.", "Up to 8 eV, the mean ε₂ of the transitions between bands has local peaks of 41 at 2.0 eV and 6.2 at 5.6 eV. It is already over 1 at 0.3 eV, the lowest energy that is looked at, so no onset is given. A clear window, in which it stays under 1 just above the plasmon, is looked for only where the plasmon lies under 5 eV.", "Between 0.5 and 5 eV, a small sphere of it in water absorbs with its most prominent peak at 4.89 eV, where its cross-section for each volume is 109 μm² per μm³ and ε is −2.8 + 4.7i. The sphere's plasmon needs ε₁ near −3.5 and a small ε₂.", "The remaining notes are on the crystal's structure and ground state.", "Spin–orbit coupling takes the ground state's density of states at the Fermi level from 0.65 to 0.91 per eV per atom. So large a change may come from a sharp peak, and is then unreliable."]}, "run_times": {"this_property": ["r²SCAN single point with independent-particle optics (6 atoms, 9×9×9 k-mesh, 34 empty bands): 3.5 min on 4 vCPUs (AMD EPYC)."]}}